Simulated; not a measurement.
{"formula": "C21H15BiO6", "space_group": "R3", "property": "relaxed structure and formation energy", "method": {"name": "r²SCAN+rVV10", "program": "our DFT code", "known_error": "On molecular and organic crystals with hydrogen in our tests, none with a Hubbard U, it put 14 formation energies 0.1 eV per atom below their measured enthalpies, and made volumes 5% too small, on average. Its competing phases and elements may have used any of our builds. Put on one zero, their energies agreed within 0.13 meV per atom in nine of ten, but about one magnetic run in fifty ended in another state."}, "notes": ["The values with spin–orbit coupling rest on a further run, with no atom moved. All the others leave it out. In our tests on six compounds, our DFT code and VASP differed by 0.01 eV per atom on average in the coupling's effect on the formation energy.", "The hull is built from a list of measured and predicted phases of these elements, in the same method. Most of those were relaxed by a learned potential and then loosely by DFT, which in a few left the potential's cell as it was.", "Without spin–orbit coupling, which lowers free atoms of Tl, Pb, Bi and Po, the cohesive energy is too high.", "The formation energy leaves out zero-point energy, which matters with so much hydrogen.", "The cohesive energy is relative to free atoms, and not to free molecules.", "An organic compound can lie far above the hull and still keep, since its bonds change only over high barriers.", "The groups are judged by their atoms' distances, and leave out bonds to metals.", "A label such as H1 counts that element's sites, in the structure's order.", "Our list of phases has no other structure of this formula, so none was compared.", "In a crystal of molecules, the gap in r²SCAN+rVV10 was typically 35 to 45% narrower than by G₀W₀ in our tests."], "structure": {"cell": {"a": 19.315, "c": 3.913}, "sites": [["H", "9b", 0.0129, 0.3964, -0.0032], ["H", "9b", 0.0436, 0.7886, 0.7795], ["H", "9b", 0.1138, 0.5383, 0.1072], ["H", "9b", 0.099, 0.705, 1], ["H", "9b", 0.1332, 0.4588, 0.5508], ["C", "9b", 0.0332, 0.5617, 0.3946], ["C", "9b", 0.0537, 0.5133, 0.2072], ["C", "9b", 0.1036, 0.3365, 0.4781], ["C", "9b", 0.1357, 0.7583, 0.8505], ["C", "9b", 0.1505, 0.0845, 0.2567], ["C", "9b", 0.1501, 0.4139, 0.5983], ["C", "9b", 0.2152, 0.7805, 0.7844], ["Bi", "3a", 0, 0, 0.5549], ["O", "9b", 0.0947, 0.0156, 0.1479], ["O", "9b", 0.1348, 0.1198, 0.487]], "relaxed_in": "r²SCAN+rVV10", "before_relaxation": {"source": "a measured one from the Crystallography Open Database", "space_group": "R3", "cell": {"a": 19.561, "c": 4.097}, "sites": [["H", "9b", 0.0042, 0.4026, 0], ["H", "9b", 0.0565, 0.79, 0.7331], ["H", "9b", 0.0978, 0.5295, 0.0996], ["H", "9b", 0.1072, 0.715, 0.9456], ["H", "9b", 0.1381, 0.455, 0.5418], ["C", "9b", 0.0287, 0.5577, 0.3617], ["C", "9b", 0.0471, 0.5099, 0.1817], ["C", "9b", 0.1097, 0.3421, 0.4581], ["C", "9b", 0.1389, 0.7592, 0.8191], ["C", "9b", 0.1502, 0.0855, 0.2264], ["C", "9b", 0.1535, 0.4177, 0.579], ["C", "9b", 0.2169, 0.7799, 0.7548], ["Bi", "3a", 0, 0, 0.4974], ["O", "9b", 0.0942, 0.0181, 0.1342], ["O", "9b", 0.1346, 0.1202, 0.4488]]}}, "values": {"formation_energy_eV_per_atom": -0.297, "energy_above_hull_meV_per_atom": 173, "cohesive_energy_eV_per_atom": 5.33, "band_gap_eV": 3.65, "gap_is_direct": true, "least_direct_gap_eV": 3.65, "density_g_per_cm3": 2.26, "volume_Å3_per_atom": 9.8, "magnetic_order": "none", "formation_energy_with_spin_orbit_eV_per_atom": -0.286, "band_gap_with_spin_orbit_eV": 3.56, "least_direct_gap_with_spin_orbit_eV": 3.58, "covalent_groups_of_non_metals_per_formula_unit": {"C7H5O2": 3}, "dimensions_of_bonding": 0, "is_polar": true, "nearest_neighbours_Å": {"H–C": 1.08, "C–O": 1.25, "C–C": 1.39, "Bi–O": 2.33}, "neighbours": {"H1, H2, H3, H4 and H5": "1 C at 1.08 Å", "C1, C2, C3, C4 and C6": "1 H at 1.08 Å and 2 C at 1.39 to 1.40 Å (C–C–C 120°)", "C5": "2 O at 1.25 and 1.30 Å (119° apart) and 1 C at 1.47 Å", "C7": "3 C (2 at 1.40 and 1 at 1.47 Å)", "Bi": "9 O (3 at 2.33, 3 at 2.49 and 3 at 2.88 Å)", "O1": "1 C at 1.30 Å and 2 Bi at 2.33 and 2.88 Å", "O2": "1 C at 1.25 Å and 1 Bi at 2.49 Å (C–O–Bi 90°)"}, "shortest_distances_of_other_pairs_Å": {"C–Bi": 2.78, "Bi–Bi": 3.91}, "lowest_mixture_of_other_formulas": [{"formula": "C", "share_of_atoms": 0.471}, {"formula": "H2O", "space_group": "R-3", "share_of_atoms": 0.419, "formation_energy_eV_per_atom": -1.067, "structure_is_from": "the Materials Project"}, {"formula": "CH4", "space_group": "I-43m", "share_of_atoms": 0.087, "formation_energy_eV_per_atom": -0.258, "structure_is_from": "the Materials Project"}, {"formula": "Bi", "share_of_atoms": 0.023}], "energy_above_that_mixture_meV_per_atom": 173}, "measured": ["Measured at 295 K: a = 19.561 Å and c = 4.097 Å (Tumanov et al., Acta Crystallographica E, 2010; COD 2227936). The relaxed volume is 6.9% smaller. In the measured cell, the relaxed fractional coordinates put every atom but H within 0.13 Å of its measured place, and every H within 0.29 Å. A measured place of H is often rough, above all where it was found with X-rays, which hardly see H and put it too near the atom that it is bonded to.", "Measured: volume 10.52 Å³/atom (295 K, diffraction)."], "notes_on_the_results": {"notes": ["DFT reaches this structure both by itself and after a learned potential has taken the relaxation's first steps. No distortion of lower symmetry was looked for, except any that an order of spins or orbitals brings, so the crystal may be unstable against one.", "Its volume ends 7% smaller than in the measured structure from which it began. The calculation leaves out thermal and zero-point expansion.", "Through its 9 O, Bi shares faces with 2 Bi. That count leaves out C.", "The strongest bonds, judged by their lengths, form separate H₁₅C₂₁BiO₆ groups, and the shortest contact between those is H–H at 2.25 Å. Between atoms other than H it is Bi–O at 2.88 Å.", "The formation energy is relative to H₂ molecules, graphite, rhombohedral Bi and O₂ molecules.", "No moments survive from a start with parallel spins.", "The band gap is direct, at the zone-boundary point k = (0.5, 0.5, 0). The conduction bands are as low at a point near k = (1, 0, 0.01), to within 0.01 eV. Here k is in the reciprocal axes of the conventional cell."]}, "run_times": {"relaxation_and_ground_state": ["The learned potential PET-MAD, first guess at the structure, which DFT may not use (43 atoms): 41 s on 4 vCPUs (AMD EPYC).", "Our DFT code, r²SCAN+rVV10 single point, 2 runs (43 atoms, 28 k-points, spin-polarised): 13 to 14 s each on 16 vCPUs (AMD EPYC).", "Our DFT code, r²SCAN+rVV10 single point (43 atoms, 20 k-points): 16 s on 4 vCPUs (AMD EPYC).", "Our DFT code, r²SCAN+rVV10 relaxation, 4 runs (43 atoms): from 9 s (28 k-points, 2 steps) to 25 s (28 k-points, 11 steps) on 16 vCPUs (AMD EPYC), summing to 68 s.", "Our DFT code, r²SCAN+rVV10 single point with band energies, 3 runs (43 atoms, 28 k-points): from 14 s (bands at 30 k-points) to 24 s (bands at 61 k-points) on 16 vCPUs (AMD EPYC), summing to 53 s.", "Our DFT code, r²SCAN+rVV10+SOC single point with band energies (43 atoms, 20 k-points, bands at 8 k-points): 17 s on 16 vCPUs (AMD EPYC).", "Together these used 48 vCPU-minutes."]}}